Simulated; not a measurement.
{"formula": "Nb5Ir4Pt", "space_group": "P4/mmm", "property": "Mössbauer parameters", "of": {"nucleus": "193Ir"}, "method": {"name": "r²SCAN", "program": "dft", "known_error": "These runs use's own PAW data, which differ from the ground state's."}, "notes": ["Spin–orbit coupling is left out, which can move the gradients at and beside Ir and Pt. In our tests it moved some heavy elements' by next to nothing, and Bi's in Bi₂Se₃ by over half."], "values": {"sites": {"Ir1": {"isomer_shift_mm_per_s": 1.12, "quadrupole_splitting_mm_per_s": 1.33, "Vzz_1e21_V_per_m2": 8.64, "asymmetry": 0, "Vzz_axis": "along c"}, "Ir2": {"isomer_shift_mm_per_s": 1.14, "quadrupole_splitting_mm_per_s": 0.65, "Vzz_1e21_V_per_m2": 4.2, "asymmetry": 0, "Vzz_axis": "along c"}}, "mean_isomer_shift_mm_per_s": 1.13}, "structure": {"cell": {"a": 2.85, "c": 19.598}, "sites": [["Nb", "1a", 0, 0, 0], ["Nb", "2g", 0, 0, 0.1982], ["Nb", "2g", 0, 0, 0.3954], ["Ir", "2h", 0.5, 0.5, 0.0986], ["Ir", "2h", 0.5, 0.5, 0.2978], ["Pt", "1d", 0.5, 0.5, 0.5]], "relaxed_in": "r²SCAN", "starting_structure": "a calculated one from the Alexandria database"}, "ground_state": {"method": "r²SCAN", "program": "dft", "energy_above_hull_meV_per_atom": 0, "magnetic_order": "none"}, "notes_on_the_results": {"notes": ["The parameters are for atoms at rest. Velocities are for the γ ray of 73 keV. The splitting has the sign of eQVzz, for the ground level's tabulated quadrupole moment Q of +751 mb (Stone, IAEA, INDC(NDS)-0833, 2021). A site's number counts its element's sites in the structure's order.", "By Löwdin's projections in the DFT code, Ir1's d orbitals hold 7.92 electrons, and dxy + dx²−y² − (dxz + dyz)/2 − dz² is 0.00, with z along the axis of Vzz; Ir2's d orbitals hold 7.88 electrons, and dxy + dx²−y² − (dxz + dyz)/2 − dz² is +0.02, with z along the axis of Vzz. These counts move charge from anions to cations, so they compare only between sites with like neighbours, and to about 0.03 electron. A positive imbalance makes Vzz more positive, but uneven p orbitals, which aren't counted, often outweigh it.", "The isomer shift is against Ir metal, from the density at the nucleus by a straight line that is fitted to the measured shifts of 7 sites. So few sites make the known error itself unsure, and five of them are complex ions, which we calculated in salts of our own choice."]}, "run_times": {"this_property": ["r²SCAN single point with electric field gradients (10 atoms, 2,400 k-points): 2.5 min on 4 vCPUs (Intel Xeon).", "r²SCAN single point with electric field gradients on a coarser k-mesh as a check (10 atoms, 1,156 k-points): 32 s on 4 vCPUs (Intel Xeon).", "r²SCAN single point (10 atoms, 576 k-points): 36 s on 4 vCPUs (AMD EPYC).", "Together these used 15 vCPU-minutes."]}}